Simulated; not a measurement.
{"formula": "BiHgTeI", "space_group": "P3m1", "property": "electric field gradients and quadrupole couplings", "method": {"name": "r²SCAN+rVV10", "program": "dft", "known_error": "These runs use's own PAW data, which differ from the ground state's."}, "notes": ["Spin–orbit coupling is left out, which can move the gradients at and beside Bi, Hg, Te and I. In our tests it moved some heavy elements' by next to nothing, and Bi's in Bi₂Se₃ by over half.", "We haven't compared a gradient at Hg with measurement, so the known error doesn't cover it.", "The remaining notes are on the crystal's structure and ground state.", "The ground state's two gaps alone don't show whether spin–orbit coupling has inverted the bands.", "Without spin–orbit coupling, the gap in r²SCAN+rVV10 of a compound of Pb, Bi or Po can be far wider than the real one, as it is in PbTe and Bi₂Te₃.", "With spin–orbit coupling a gap in r²SCAN+rVV10 is usually too narrow, unless the bands are inverted, so it needn't be nearer the real one than the gap without."], "structure": {"cell": {"a": 4.305, "c": 10.152}, "sites": [["Bi", "1a", 0, 0, 0], ["Hg", "1b", "1/3", "2/3", 0.437], ["Te", "1c", "2/3", "1/3", 0.1714], ["I", "1b", "1/3", "2/3", 0.7913]], "relaxed_in": "r²SCAN+rVV10", "starting_structure": "a calculated one from the Alexandria database"}, "values": {"sites": {"Bi": {"Vzz_1e21_V_per_m2": 5.96, "asymmetry": 0.0, "Vzz_axis": "along c", "isotope": "209Bi", "quadrupole_coupling_size_MHz": 60.9, "highest_NQR_line_MHz": 10.1}, "Hg": {"Vzz_1e21_V_per_m2": -4.45, "asymmetry": 0.0, "isotope": "201Hg", "quadrupole_coupling_size_MHz": 41.6, "highest_NQR_line_MHz": 20.8}, "Te": {"Vzz_1e21_V_per_m2": -2.03, "asymmetry": 0.0}, "I": {"Vzz_1e21_V_per_m2": 16.4, "asymmetry": 0.0, "isotope": "127I", "quadrupole_coupling_size_MHz": 273, "highest_NQR_line_MHz": 81.9}}}, "ground_state": {"method": "r²SCAN+rVV10", "program": "dft", "energy_above_hull_meV_per_atom": 107, "magnetic_order": "none"}, "notes_on_the_results": {"notes": ["The gradients are for atoms at rest. Vzz is the tensor's principal value of largest size. A coupling is the size of eQVzz/h, for the isotope's tabulated quadrupole moment Q (Stone, IAEA, INDC(NDS)-0833, 2021, and for Bi arXiv:2503.19488).", "By Löwdin's projections in the DFT code, Bi's p orbital along the axis of Vzz holds 0.83 electrons, and the two across it 0.85 each on average. These counts move charge from anions to cations, so they compare only between sites with like neighbours, and to about 0.03 electron. In our tests an imbalance of under 0.2 electron followed the gradient poorly."]}, "run_times": {"this_property": ["r²SCAN+rVV10 single point with electric field gradients (4 atoms, 243 k-points): 30 s on 4 vCPUs (Intel Xeon).", "r²SCAN+rVV10 single point (4 atoms, 243 k-points): 13 s on 4 vCPUs (AMD EPYC).", "Together these used 2.9 vCPU-minutes."]}}